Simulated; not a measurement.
{"formula": "Li5NCl2", "space_group": "R-3m", "property": "Seebeck coefficient against doping and temperature", "of": {"carriers": "electrons"}, "method": {"name": "Boltzmann equation at a constant relaxation time, on r²SCAN's bands with spin–orbit coupling", "program": "The DFT code and BoltzTraP2 26.3.1", "known_error": "In our only tests with gaps over 1 eV in r²SCAN, on three oxides and TiCoSb, whose gaps reach 2.2 eV, it fell short of all 14 measured coefficients, typically by a third. Our checks add no k-points between the lines that a note describes, so a value can occasionally be off by several times what they show, above all where many bands cross near an edge, as in a supercell."}, "notes": ["Each mass is that of one parabolic band with as many electrons and the same conductivity or Seebeck coefficient.", "The values without an axis are for grains of all orientations side by side.", "While one sign of carrier conducts, the coefficient depends on how the relaxation time changes with energy, and not on its length. The second set of values has scattering in proportion to the density of states, which in doped crystals missed measurements by more, nearly always falling short, and sometimes had the wrong sign.", "The highest power factor is sought among the dopings of 10¹⁷ to 10²¹ per cm³ that give the coefficient the carriers' own sign, and leave the Fermi level within 0.5 eV of the gap.", "Doping only moves the Fermi level in the static crystal's bands, which is crude at 10²¹ per cm³. Phonon drag and polarons are left out, and whether the crystal can be so doped or so heated isn't calculated.", "The remaining notes are on the crystal's structure and ground state.", "The gap in r²SCAN is typically 20 to 30% too narrow, by our tests."], "structure": {"cell": {"a": 3.623, "c": 28.568}, "sites": [["Li", "3a", 0, 0, 0], ["Li", "6c", 0, 0, 0.1741], ["Li", "6c", 0, 0, 0.4333], ["N", "3b", 0, 0, 0.5], ["Cl", "6c", 0, 0, 0.2817]], "relaxed_in": "r²SCAN", "starting_structure": "a calculated one from the Materials Project"}, "values": {"net_doping_per_cm3": [1e+18, 1e+19, 1e+20, 1e+21], "seebeck_coefficient_microvolt_per_K": {"300 K": [-496, -300, -128, -37], "600 K": [-594, -396, -209, -72], "900 K": [-652, -454, -262, -102]}, "seebeck_coefficient_with_scattering_by_density_of_states_microvolt_per_K": {"300 K": [-448, -254, -87, -19], "600 K": [-536, -339, -155, -39], "900 K": [-591, -393, -203, -58]}, "seebeck_coefficient_by_axis_microvolt_per_K": {"a": {"300 K": [-496, -300, -128, -37], "600 K": [-594, -397, -209, -73], "900 K": [-653, -456, -263, -104]}, "c": {"300 K": [-496, -300, -127, -36], "600 K": [-592, -395, -208, -70], "900 K": [-650, -452, -259, -97]}}, "conductivity_over_relaxation_time_1e18_per_ohm_m_s": {"300 K": [0.059, 0.59, 5.8, 52], "600 K": [0.057, 0.57, 5.7, 52], "900 K": [0.055, 0.55, 5.5, 50]}, "conductivity_over_relaxation_time_by_axis_1e18_per_ohm_m_s": {"a": {"300 K": [0.054, 0.54, 5.3, 48], "600 K": [0.052, 0.52, 5.2, 48], "900 K": [0.051, 0.51, 5.0, 47]}, "c": {"300 K": [0.07, 0.7, 6.9, 61], "600 K": [0.068, 0.68, 6.7, 60], "900 K": [0.065, 0.65, 6.4, 58]}}, "fermi_level_above_the_conduction_band_bottom_eV": {"300 K": [-0.08, -0.02, 0.07, 0.31], "600 K": [-0.22, -0.1, 0.04, 0.3], "900 K": [-0.39, -0.21, -0.02, 0.28]}, "conductivity_mass_in_electron_masses": {"300 K": [0.48, 0.48, 0.49, 0.54], "600 K": [0.49, 0.49, 0.5, 0.55], "900 K": [0.51, 0.51, 0.52, 0.56]}, "seebeck_mass_in_electron_masses": {"300 K": [1.0, 1.0, 1.1, 1.2], "600 K": [1.1, 1.1, 1.1, 1.2], "900 K": [1.1, 1.1, 1.2, 1.2]}, "highest_power_factor_over_relaxation_time_1e10_W_per_m_K2_s": {"300 K": 9.5, "600 K": 30, "900 K": 54}, "doping_at_that_power_factor_per_cm3": {"300 K": 1e+20, "600 K": 4e+20, "900 K": 6e+20}, "seebeck_coefficient_at_that_power_factor_microvolt_per_K": {"300 K": -112, "600 K": -117, "900 K": -133}, "gap_of_these_bands_eV": 2.55}, "ground_state": {"method": "r²SCAN", "program": "dft", "energy_above_hull_meV_per_atom": 0, "magnetic_order": "none"}, "notes_on_the_results": {"notes": ["The bands have a gap of 2.55 eV, against a gap of 2.56 eV without spin–orbit coupling.", "Within 0.3 eV of their bottom, the conduction bands have minima at the zone-boundary point k = (0.5, 0, 0.5) (3 valleys) and at Γ (one valley, 0.12 eV higher). Here k is in the reciprocal axes of the conventional cell. Valleys with a barrier of under 15 meV between them count as one. Where two bands cross, the interpolation can make the crossing look like a valley.", "The sums count the calculated bands' states within 1.2 eV of the band edges, with BoltzTraP2's limit on the Fermi function's argument (fd._FD_XMAX) set to 60. For the second set, our script finds the mean squared velocity at each energy in bins of 0.005 meV, on up to eight randomly shifted k-meshes.", "BoltzTraP2 interpolated the bands from 477 k-points that symmetry leaves distinct, and misses further points near the edges by about 1 meV. The crystal's lattice planes lie up to 9.5 Å apart, so each k-point near a band edge was put on a line of 12 across the zone, at right angles to those planes. As a check, the sums were repeated with lines of half as many, and with a Fourier series that is smoother from one line to the next, each time with other random shifts. That changes the given tables of Seebeck coefficients and conductivities by 1% or less, with a coefficient's size taken as at least 86 μV/K and at most 500."]}, "run_times": {"this_property": ["r²SCAN+SOC single point with band energies, 3 runs (8 atoms, 100 k-points): from 5 s (bands at 49 k-points) to 6 s (bands at 33 k-points) on 16 vCPUs (AMD EPYC), summing to 17 s.", "r²SCAN+SOC single point with band energies, 2 runs (8 atoms, 100 k-points): 33 s (bands at 161 k-points) and 36 s (bands at 160 k-points) on 4 vCPUs (Intel Xeon).", "BoltzTraP2, band interpolation and Boltzmann transport, 3 runs (8 atoms, 4 bands): from 13 s (477 irreducible k-points) to 21 s (311 irreducible k-points) on 4 vCPUs (AMD EPYC), summing to 50 s.", "BoltzTraP2, band interpolation and search for valleys (8 atoms, 4 bands, 162 irreducible k-points): 4 s on 4 vCPUs (AMD EPYC).", "Together these used 13 vCPU-minutes."]}}